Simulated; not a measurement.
{"formula": "La5GaSn2", "space_group": "I4/mcm", "property": "Bader charges", "method": {"name": "r²SCAN, with Bader's analysis of the density", "program": "our DFT code", "known_error": "In our tests on over 100 crystals, our DFT code's and VASP's mean charges of an element differed by 0.01 e in the median, and by about 0.3 e at most, in perchlorates, where our DFT code's match a calculation with all the electrons."}, "notes": ["Sites are numbered by element in the order of the structure's list, and are given only where an element's atoms differ by 0.05 e or more.", "A Bader charge is not an oxidation state: in a salt it's usually smaller, and in an alloy it also counts how the atoms share the space.", "Our own script averages the atoms' charges, and gives any maximum of the density on a bond between two like atoms of a non-metal or metalloid to those atoms.", "Electrons between the atoms, as in an electride, count as an atom's unless the density has a maximum there.", "The values leave out spin–orbit coupling.", "The remaining notes are on the crystal's structure and ground state.", "r²SCAN can give a metal moments that are too large, or that the real one lacks, and can choose the wrong order."], "values": {"mean_charges_e": {"La": 1.09, "Ga": -1.62, "Sn": -1.93}, "charges_of_unlike_sites_e": {"La1": 0.83, "La2": 1.16}, "mean_basin_volumes_Å3": {"La": 28.1, "Ga": 32.1, "Sn": 44.0}}, "structure": {"cell": {"a": 12.695, "c": 6.471}, "sites": [["La", "4b", 0, 0.5, 0.25], ["La", "16k", 0.081, 0.2098, 0], ["Ga", "4a", 0, 0, 0.25], ["Sn", "8h", 0.1604, 0.6604, 0]], "relaxed_in": "r²SCAN", "starting_structure": "a calculated one from the Alexandria database"}, "ground_state": {"method": "r²SCAN", "program": "our DFT code", "energy_above_hull_meV_per_atom": 5, "magnetic_order": "ferromagnetic"}, "run_times": {"this_property": ["Our DFT code, r²SCAN single point with Bader charges (16 atoms, 160 k-points, spin-polarised): 88 s on 16 vCPUs (AMD EPYC)."]}}